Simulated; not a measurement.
{"formula": "Cs2NaVF6", "space_group": "C2/m", "property": "infrared spectrum", "method": {"name": "r²SCAN+U (U = 1 eV on V), from the harmonic vibrations at Γ and the Born charges, with those charges from Berry phases, and with the electronic permittivity in HSE06", "program": "dft", "known_error": "In our tests of r²SCAN on 200 measured infrared and Raman lines of 41 crystals, half of the frequencies were within 1.6% and nine in ten within 7%, soft ones worst, but no intensity was compared with a measurement; none of those tests was on a magnet."}, "notes": ["In our tests HSE06's electronic permittivity was 5% below the measured one in MnO, and 7 to 25% below PBEsol+U's in four oxides.", "By symmetry, the optical modes are 16Ag + 11Bg, seen in Raman spectra alone; and 12Au + 18Bu, seen in infrared spectra alone.", "Only a few kinds of bond are examined in naming a mode's motion, so it may also stretch others.", "The lines are at their harmonic, transverse frequencies. Stability away from Γ wasn't calculated. Intensities are areas, averaged over directions and for a mole of the formula as it's written. A relative one has the largest as 100, and is null where symmetry forbids the line. Brackets give the direction of the field that is absorbed. Only the main shares of the kinetic energy are given.", "The remaining notes are on the crystal's structure and ground state.", "In our tests on five chlorides and bromides, the gap in r²SCAN with a U was up to 1.5 eV too narrow. We have tested no fluoride, whose gap may be several eV too narrow.", "r²SCAN+U can choose the wrong magnetic order, or give one to a crystal that really has none.", "With a U, an order of the d orbitals can distort a crystal far more than it really does."], "caution": "Some of these results are doubtful; see the notes after them.", "values": {"infrared_active_lines": 30, "strongest_line_cm-1": 470, "its_intensity_km_per_mol": 493, "total_intensity_km_per_mol": 2164, "highest_polar_longitudinal_frequency_cm-1": 562, "lines": [{"frequency_cm-1": 54, "symmetry": "Ag", "relative_intensity": null, "raman_active": true, "kinetic_energy": "Cs 77%, F 20%"}, {"frequency_cm-1": 55, "symmetry": "Bg", "relative_intensity": null, "raman_active": true, "kinetic_energy": "Cs 79%, F 19%"}, {"frequency_cm-1": 55, "symmetry": "Bu (⊥ b)", "relative_intensity": 0, "raman_active": false, "kinetic_energy": "Cs 76%"}, {"frequency_cm-1": 56, "symmetry": "Au (∥ b)", "relative_intensity": 0, "raman_active": false, "kinetic_energy": "Cs 76%, F 15%"}, {"frequency_cm-1": 60, "symmetry": "Ag", "relative_intensity": null, "raman_active": true, "kinetic_energy": "Cs 99%"}, {"frequency_cm-1": 64, "symmetry": "Bu (⊥ b)", "relative_intensity": 1, "raman_active": false, "kinetic_energy": "Cs 95%"}, {"frequency_cm-1": 73, "symmetry": "Ag", "relative_intensity": null, "raman_active": true, "kinetic_energy": "Cs 99%"}, {"frequency_cm-1": 74, "symmetry": "Ag", "relative_intensity": null, "raman_active": true, "kinetic_energy": "Cs 98%"}, {"frequency_cm-1": 75, "symmetry": "Bg", "relative_intensity": null, "raman_active": true, "kinetic_energy": "Cs 99%"}, {"frequency_cm-1": 82, "symmetry": "Bu (⊥ b)", "relative_intensity": 12, "raman_active": false, "kinetic_energy": "Cs 46%, F 34%"}, {"frequency_cm-1": 89, "symmetry": "Ag", "relative_intensity": null, "raman_active": true, "kinetic_energy": "F 78%, Cs 22%", "motion": "turns VF₆ groups"}, {"frequency_cm-1": 90, "symmetry": "Bg", "relative_intensity": null, "raman_active": true, "kinetic_energy": "F 80%, Cs 19%", "motion": "turns VF₆ groups"}, {"frequency_cm-1": 95, "symmetry": "Bu (⊥ b)", "relative_intensity": 9, "raman_active": false, "kinetic_energy": "F 40%, Cs 37%, V 15%"}, {"frequency_cm-1": 96, "symmetry": "Au (∥ b)", "relative_intensity": 10, "raman_active": false, "kinetic_energy": "F 39%, Cs 38%, V 16%"}, {"frequency_cm-1": 98, "symmetry": "Bg", "relative_intensity": null, "raman_active": true, "kinetic_energy": "F 99%", "motion": "turns VF₆ groups"}, {"frequency_cm-1": 107, "symmetry": "Au (∥ b)", "relative_intensity": 8, "raman_active": false, "kinetic_energy": "F 49%, Cs 27%, V 23%", "motion": "shifts VF₆ groups"}, {"frequency_cm-1": 109, "symmetry": "Bu (⊥ b)", "relative_intensity": 8, "raman_active": false, "kinetic_energy": "F 50%, Cs 27%, V 23%", "motion": "shifts VF₆ groups"}, {"frequency_cm-1": 109, "symmetry": "Bg", "relative_intensity": null, "raman_active": true, "kinetic_energy": "F 100%", "motion": "turns VF₆ groups"}, {"frequency_cm-1": 128, "symmetry": "Ag", "relative_intensity": null, "raman_active": true, "kinetic_energy": "F 93%", "motion": "turns VF₆ groups"}, {"frequency_cm-1": 128, "symmetry": "Bg", "relative_intensity": null, "raman_active": true, "kinetic_energy": "F 94%", "motion": "turns VF₆ groups"}, {"frequency_cm-1": 135, "symmetry": "Bu (⊥ b)", "relative_intensity": 0, "raman_active": false, "kinetic_energy": "F 60%, V 36%", "motion": "shifts VF₆ groups"}, {"frequency_cm-1": 159, "symmetry": "Au (∥ b)", "relative_intensity": 0, "raman_active": false, "kinetic_energy": "F 99%", "motion": "bends VF₆ groups"}, {"frequency_cm-1": 163, "symmetry": "Bu (⊥ b)", "relative_intensity": 1, "raman_active": false, "kinetic_energy": "F 98%", "motion": "bends VF₆ groups"}, {"frequency_cm-1": 173, "symmetry": "Au (∥ b)", "relative_intensity": 2, "raman_active": false, "kinetic_energy": "F 98%", "motion": "bends VF₆ groups"}, {"frequency_cm-1": 193, "symmetry": "Au (∥ b)", "relative_intensity": 1, "raman_active": false, "kinetic_energy": "F 94%", "motion": "bends VF₆ groups"}, {"frequency_cm-1": 194, "symmetry": "Ag", "relative_intensity": null, "raman_active": true, "kinetic_energy": "Na 76%, F 22%"}, {"frequency_cm-1": 199, "symmetry": "Bg", "relative_intensity": null, "raman_active": true, "kinetic_energy": "Na 86%"}, {"frequency_cm-1": 200, "symmetry": "Bu (⊥ b)", "relative_intensity": 12, "raman_active": false, "kinetic_energy": "Na 51%, F 47%"}, {"frequency_cm-1": 204, "symmetry": "Au (∥ b)", "relative_intensity": 12, "raman_active": false, "kinetic_energy": "Na 65%, F 33%"}, {"frequency_cm-1": 210, "symmetry": "Bu (⊥ b)", "relative_intensity": 2, "raman_active": false, "kinetic_energy": "F 79%, Na 20%", "motion": "bends VF₆ groups"}, {"frequency_cm-1": 216, "symmetry": "Ag", "relative_intensity": null, "raman_active": true, "kinetic_energy": "Na 66%, F 34%"}, {"frequency_cm-1": 230, "symmetry": "Au (∥ b)", "relative_intensity": 0, "raman_active": false, "kinetic_energy": "F 97%", "motion": "bends VF₆ groups"}, {"frequency_cm-1": 233, "symmetry": "Bg", "relative_intensity": null, "raman_active": true, "kinetic_energy": "F 100%", "motion": "bends VF₆ groups"}, {"frequency_cm-1": 233, "symmetry": "Ag", "relative_intensity": null, "raman_active": true, "kinetic_energy": "F 100%", "motion": "bends VF₆ groups"}, {"frequency_cm-1": 236, "symmetry": "Bu (⊥ b)", "relative_intensity": 36, "raman_active": false, "kinetic_energy": "Na 71%, F 25%"}, {"frequency_cm-1": 237, "symmetry": "Ag", "relative_intensity": null, "raman_active": true, "kinetic_energy": "F 93%", "motion": "bends VF₆ groups"}, {"frequency_cm-1": 239, "symmetry": "Bg", "relative_intensity": null, "raman_active": true, "kinetic_energy": "F 98%", "motion": "bends VF₆ groups"}, {"frequency_cm-1": 240, "symmetry": "Ag", "relative_intensity": null, "raman_active": true, "kinetic_energy": "F 92%", "motion": "bends VF₆ groups"}, {"frequency_cm-1": 258, "symmetry": "Bu (⊥ b)", "relative_intensity": 12, "raman_active": false, "kinetic_energy": "F 79%, V 20%", "motion": "bends VF₆ groups"}, {"frequency_cm-1": 263, "symmetry": "Au (∥ b)", "relative_intensity": 9, "raman_active": false, "kinetic_energy": "F 82%, V 17%", "motion": "bends VF₆ groups"}, {"frequency_cm-1": 278, "symmetry": "Bu (⊥ b)", "relative_intensity": 0, "raman_active": false, "kinetic_energy": "F 57%, V 30%", "motion": "bends VF₆ groups"}, {"frequency_cm-1": 285, "symmetry": "Au (∥ b)", "relative_intensity": 0, "raman_active": false, "kinetic_energy": "F 64%, V 26%", "motion": "bends VF₆ groups"}, {"frequency_cm-1": 287, "symmetry": "Bu (⊥ b)", "relative_intensity": 0, "raman_active": false, "kinetic_energy": "F 65%, V 24%", "motion": "bends VF₆ groups"}, {"frequency_cm-1": 294, "symmetry": "Ag", "relative_intensity": null, "raman_active": true, "kinetic_energy": "F 74%, Na 26%", "motion": "bends VF₆ groups"}, {"frequency_cm-1": 310, "symmetry": "Ag", "relative_intensity": null, "raman_active": true, "kinetic_energy": "F 94%", "motion": "stretches V–F antisymmetrically"}, {"frequency_cm-1": 310, "symmetry": "Bu (⊥ b)", "relative_intensity": 5, "raman_active": false, "kinetic_energy": "F 85%, V 15%", "motion": "bends VF₆ groups"}, {"frequency_cm-1": 330, "symmetry": "Ag", "relative_intensity": null, "raman_active": true, "kinetic_energy": "F 99%", "motion": "stretches V–F antisymmetrically"}, {"frequency_cm-1": 333, "symmetry": "Bg", "relative_intensity": null, "raman_active": true, "kinetic_energy": "F 96%", "motion": "stretches V–F antisymmetrically"}, {"frequency_cm-1": 341, "symmetry": "Bg", "relative_intensity": null, "raman_active": true, "kinetic_energy": "F 100%", "motion": "stretches V–F antisymmetrically"}, {"frequency_cm-1": 470, "symmetry": "Bu (⊥ b)", "relative_intensity": 100, "raman_active": false, "kinetic_energy": "F 55%, V 44%", "motion": "stretches V–F antisymmetrically"}, {"frequency_cm-1": 479, "symmetry": "Bu (⊥ b)", "relative_intensity": 2, "raman_active": false, "kinetic_energy": "F 55%, V 45%", "motion": "stretches V–F antisymmetrically"}, {"frequency_cm-1": 480, "symmetry": "Au (∥ b)", "relative_intensity": 94, "raman_active": false, "kinetic_energy": "F 53%, V 46%", "motion": "stretches V–F antisymmetrically"}, {"frequency_cm-1": 490, "symmetry": "Au (∥ b)", "relative_intensity": 11, "raman_active": false, "kinetic_energy": "F 52%, V 48%", "motion": "stretches V–F antisymmetrically"}, {"frequency_cm-1": 491, "symmetry": "Bu (⊥ b)", "relative_intensity": 90, "raman_active": false, "kinetic_energy": "F 53%, V 47%", "motion": "stretches V–F antisymmetrically"}, {"frequency_cm-1": 508, "symmetry": "Ag", "relative_intensity": null, "raman_active": true, "kinetic_energy": "F 100%", "motion": "stretches V–F symmetrically"}, {"frequency_cm-1": 520, "symmetry": "Ag", "relative_intensity": null, "raman_active": true, "kinetic_energy": "F 99%", "motion": "stretches V–F symmetrically"}, {"frequency_cm-1": 552, "symmetry": "Bu (⊥ b)", "relative_intensity": 1, "raman_active": false, "kinetic_energy": "F 52%, V 47%", "motion": "stretches V–F antisymmetrically"}]}, "structure": {"cell": {"a": 10.87, "b": 6.248, "c": 10.774, "beta": 109.82}, "sites": [["Cs", "4i", 0.1268, 0, 0.3827], ["Cs", "4i", 0.2837, 0, 0.8468], ["Na", "4i", 0.4034, 0, 0.2103], ["V", "2a", 0, 0, 0], ["V", "2d", 0, 0.5, 0.5], ["F", "4i", 0.1848, 0, 0.1107], ["F", "4i", 0.3954, 0, 0.6167], ["F", "8j", 0.0386, 0.223, 0.891], ["F", "8j", 0.1102, 0.2852, 0.6156]], "relaxed_in": "r²SCAN+U (U = 1 eV on V)", "starting_structure": "a calculated one from the Materials Project"}, "ground_state": {"method": "r²SCAN+U", "program": "dft", "energy_above_hull_meV_per_atom": 0, "magnetic_order": "ferromagnetic", "kind_of_order_is_decided_in_this_method": false}, "notes_on_the_results": {"notes": ["The second strongest line, at 480 cm⁻¹, is 94% as strong as the strongest, so a small error could make them change places.", "The Born charges, as means over directions and each element's atoms, are 1.36 for Cs, 1.14 for Na, 3.10 for V and −1.16 for F. A line's dipole needn't follow from the mean Born charges, since their principal values run from −1.71 to −0.81 for F.", "The remaining notes are on the crystal's structure and ground state.", "The crystal's structure is within 0.1 Å of space group R-3m.", "The crystal's relaxation began in space group R-3m with 20 atoms in the primitive cell, and didn't keep that symmetry.", "The magnetic order is undecided, since the lowest states are too close to rank with confidence."]}, "run_times": {"this_property": ["r²SCAN+U finite-difference Γ-point phonons with their ground state (20 atoms, 64 k-points, spin-polarised): 43 min on 16 vCPUs (AMD EPYC).", "r²SCAN+U single point with Berry-phase polarisation, 37 runs (20 atoms, 5×5×5 k-mesh, spin-polarised): 20 s to 3.2 min each on 16 vCPUs, summing to 31 min.", "HSE06 single point (20 atoms, 15 k-points, spin-polarised): 3.6 min on 16 vCPUs (Intel Xeon).", "HSE06 DFPT permittivity and Born charges with their ground state (20 atoms, 15 k-points, further k-points of its own for the field's response, spin-polarised): 2.9 min on 32 vCPUs (AMD EPYC).", "Together these used 22 vCPU-hours."]}}